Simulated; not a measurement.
{"formula": "Sc2O3", "space_group": "Ia-3", "property": "shifts of the vibrations at Γ with pressure", "method": {"name": "harmonic modes at Γ, from force constants by perturbation theory in r²SCAN, in cells with 2% less and more volume, with the shape and atoms relaxed", "program": "Our DFT code, with our own scripts for the modes and their slopes", "known_error": "In our tests on 14 insulators without moments, half of 62 measured slopes, all under 10 cm⁻¹ per GPa, were met within 0.4, and nine in ten within 1.1."}, "notes": ["A Grüneisen parameter is −d ln ν/d ln V, and a slope is that times the frequency over the bulk modulus, both at zero pressure and 0 K.", "In our tests, two codes' Grüneisen parameters differed by up to 0.15 for lines above 170 cm⁻¹, and mostly by up to 0.4 for those from 90 to 150, and none under 90 was compared. For a line near 90 cm⁻¹ that pressure softens fast, they were −5.9 and −4.4.", "Polar modes are taken at their transverse frequencies.", "The remaining notes are on the crystal's structure and ground state.", "The gap in r²SCAN is typically 20 to 30% too narrow, by our tests."], "caution": "The crystal's structure or ground state is in some doubt; see the notes after the results.", "structure": {"cell": {"a": 9.836}, "sites": [["Sc", "8a", 0, 0, 0], ["Sc", "24d", 0.2859, 0, 0.25], ["O", "48e", 0.0955, 0.1415, 0.6311]], "relaxed_in": "r²SCAN", "starting_structure": "a measured one from the Crystallography Open Database"}, "values": {"highest_mode_slope_cm-1_per_GPa": 4.7, "highest_mode_gruneisen_parameter": 1.3, "least_gruneisen_parameter_of_modes_from_50_cm-1": -0.7, "modes": [{"frequency_cm-1": 165, "symmetry": "Au", "allowed_in": "neither Raman nor infrared", "gruneisen_parameter": -0.7, "slope_cm-1_per_GPa": -0.6, "kinetic_energy_and_motion": "Sc 87%"}, {"frequency_cm-1": 186, "symmetry": "Tg", "allowed_in": "Raman", "gruneisen_parameter": 0.29, "slope_cm-1_per_GPa": 0.3, "kinetic_energy_and_motion": "Sc 84%, O 16%"}, {"frequency_cm-1": 212, "symmetry": "Ag", "allowed_in": "Raman", "gruneisen_parameter": 1.72, "slope_cm-1_per_GPa": 2.0, "kinetic_energy_and_motion": "Sc 75%, O 25%"}, {"frequency_cm-1": 388, "symmetry": "Ag", "allowed_in": "Raman", "gruneisen_parameter": 1.55, "slope_cm-1_per_GPa": 3.3, "kinetic_energy_and_motion": "O 79%, Sc 21%"}, {"frequency_cm-1": 480, "symmetry": "Ag", "allowed_in": "Raman", "gruneisen_parameter": 1.58, "slope_cm-1_per_GPa": 4.2, "kinetic_energy_and_motion": "O 96%; stretches Sc–O"}, {"frequency_cm-1": 513, "symmetry": "Tg", "allowed_in": "Raman", "gruneisen_parameter": 1.39, "slope_cm-1_per_GPa": 3.9, "kinetic_energy_and_motion": "O 96%; stretches Sc–O"}, {"frequency_cm-1": 588, "symmetry": "Tg", "allowed_in": "Raman", "gruneisen_parameter": 1.04, "slope_cm-1_per_GPa": 3.4, "kinetic_energy_and_motion": "O 86%; stretches Sc–O"}, {"frequency_cm-1": 622, "symmetry": "Ag", "allowed_in": "Raman", "gruneisen_parameter": 1.19, "slope_cm-1_per_GPa": 4.1, "kinetic_energy_and_motion": "O 100%; stretches Sc–O"}, {"frequency_cm-1": 626, "symmetry": "Eg", "allowed_in": "Raman", "gruneisen_parameter": 1.24, "slope_cm-1_per_GPa": 4.3, "kinetic_energy_and_motion": "O 100%; stretches Sc–O"}, {"frequency_cm-1": 667, "symmetry": "Tg", "allowed_in": "Raman", "gruneisen_parameter": 1.3, "slope_cm-1_per_GPa": 4.7, "kinetic_energy_and_motion": "O 90%; stretches Sc–O"}], "other_modes_as_cm-1_and_gruneisen_parameter": [[173, -0.08], [188, 0.89], [198, 0.76], [212, 1.18], [234, 1.39], [247, 1.64], [250, 1.45], [268, 1.57], [271, 1.21], [308, 1.99], [309, 2.19], [313, 1.8], [317, 2.0], [320, 1.47], [327, 2.59], [348, 1.42], [354, 1.7], [354, 2.12], [354, 1.48], [357, 1.36], [370, 1.83], [376, 1.99], [382, 1.19], [404, 2.01]], "bulk_modulus_GPa": 182}, "measured": ["The measured highest Raman-active phonon that isn't an LO mode is 669 cm⁻¹, at room temperature, by Raman scattering, on a powder (Abrashev et al., Journal of Applied Physics, 2014).", "A measured frequency includes anharmonicity, which a harmonic one leaves out, and a mode that the measurement doesn't see can lie higher.", "Measured: bulk modulus 188 GPa (isothermal).", "Measured: bulk modulus 189 GPa (powder, equation of state).", "Measured: bulk modulus 154 GPa."], "ground_state": {"method": "r²SCAN", "program": "our DFT code", "energy_above_hull_meV_per_atom": 0, "magnetic_order": "none"}, "notes_on_the_results": {"notes": ["14 more frequencies, from 406 to 657 cm⁻¹, aren't listed.", "A separate calculation of its harmonic spectrum, by frozen waves, found no imaginary mode at its own wavevectors.", "The remaining notes are on the crystal's structure and ground state.", "Only estimates put some other structures of this formula higher, so one may still be lower. They rest partly on a stored DFT result in ABINIT's r²SCAN, shifted by a fit to the scale of our DFT code's r²SCAN, and partly on a structure that a learned potential relaxed, and DFT didn't."]}, "run_times": {"this_property": ["Our DFT code, r²SCAN relaxation in a fixed cell, 3 runs (40 atoms, 5×5×5 k-mesh): from 22 s (1 step) to 55 s (5 steps) on 16 vCPUs, summing to 2.1 min.", "Our DFT code, r²SCAN DFPT Γ-point phonons with their ground state, 3 runs (40 atoms, 3×3×3 k-mesh): 4.0 min each on 16 vCPUs (AMD EPYC), summing to 12 min.", "Together these used 3.8 vCPU-hours."]}}